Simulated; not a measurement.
{"formula": "Ba2AgGeSi2", "space_group": "Fmmm", "property": "electric field gradients and quadrupole couplings", "method": {"name": "r²SCAN", "program": "dft", "known_error": "In our tests on 74 crystals, 83 quadrupole couplings of various elements lay typically 10% from the measured ones, and within 25% four times in five, though small ones can be far off."}, "notes": ["The gradients are for atoms at rest. Vzz is the tensor's principal value of largest size. A coupling is the size of eQVzz/h, for the isotope's tabulated quadrupole moment Q (Stone, IAEA, INDC(NDS)-0833, 2021). A site's number counts its element's sites in the structure's order."], "caution": "Some of these results are doubtful; see the notes after them.", "values": {"sites": {"Ba1": {"Vzz_1e21_V_per_m2": 5.95, "asymmetry": 0.59, "Vzz_axis": "along a", "isotope": "137Ba", "quadrupole_coupling_size_MHz": 34.0, "highest_NQR_line_MHz": 17.9}, "Ba2": {"Vzz_1e21_V_per_m2": 4.62, "asymmetry": 0.84, "Vzz_axis": "along c", "isotope": "137Ba", "quadrupole_coupling_size_MHz": 26.3, "highest_NQR_line_MHz": 14.6}, "Ag": {"Vzz_1e21_V_per_m2": 17.0, "asymmetry": 0.33}, "Ge": {"Vzz_1e21_V_per_m2": 4.51, "asymmetry": 0.64, "isotope": "73Ge", "quadrupole_coupling_size_MHz": 21.4, "highest_NQR_line_MHz": 3.44}, "Si": {"Vzz_1e21_V_per_m2": 2.04, "asymmetry": 0.11}}}, "structure": {"cell": {"a": 8.706, "b": 9.959, "c": 15.036}, "sites": [["Ba", "8f", 0.25, 0.25, 0.25], ["Ba", "8h", 0, 0.2458, 0], ["Ag", "8i", 0, 0, 0.3385], ["Ge", "8i", 0, 0, 0.1608], ["Si", "16n", 0.2561, 0, 0.421]], "relaxed_in": "r²SCAN", "starting_structure": "a guess, made by putting other elements into a known structure and scaling its cell"}, "ground_state": {"method": "r²SCAN", "program": "dft", "energy_above_hull_meV_per_atom": 4, "magnetic_order": "none"}, "notes_on_the_results": {"notes": ["At Ag, Ge and Si, a coarser mesh of k-points may change the gradient by up to a quarter, or by 0.04 × 10²¹ V/m² where it is small.", "Where the asymmetry is near 1, Vzz's sign and axis say little."]}, "run_times": {"this_property": ["r²SCAN single point with electric field gradients, 2 runs (12 atoms): 9 s (288 k-points) and 16 s (600 k-points) on 16 vCPUs (AMD EPYC)."]}}